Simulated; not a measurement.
{"formula": "Ti4Fe2In5", "space_group": "P2/m", "property": "magnetic ground state among collinear orders", "method": {"name": "r²SCAN", "program": "dft", "known_error": "On metals of V to Ni other than oxides and halides in our tests, it told rightly whether a magnet has a net moment or is an antiferromagnet in 82 of 96, made strong magnets' net moments 14% too large on average, and gave moments to 13 of 22 that have no magnetic order. Its competing phases and elements may have used any of our builds. Put on one zero, their energies agreed within 0.13 meV per atom in nine of ten, but about one magnetic run in fifty ended in another state."}, "notes": ["The moments are spins alone, and a site's is that within a sphere whose radius is about 0.4 of its atom's shortest bond.", "A label such as Ti1 counts that element's sites, in the structure's order.", "r²SCAN puts the magnetic metals Cr, Fe and Co too low in energy beside many of their compounds, so one that has been made can seem unstable, most of all where that element is among its competing phases.", "Plain r²SCAN's moments in the antiferromagnetic metals that we tested were about right where the measured ones are large, but 1 to 2 μB too high where those are about 2 μB or less. Plain r²SCAN also gives moments, small or large, to many metals that have no magnetic order."], "caution": "Some of these results are doubtful; see the notes after them.", "values": {"magnetic_order": "antiferromagnetic", "kind_of_order_is_decided_in_this_method": false, "net_moment_μB_per_formula_unit": 0.0, "site_moments_μB": {"Ti1": [0.54, -0.54], "Ti2": [0.48, -0.48], "Fe": [1.79, -1.79]}, "list_of_orders": [{"order": "the ground state's order (spins opposed in none of the Fe–Fe pairs at 2.49 Å, none at 3.11 Å, none at 6.69 Å, all at 6.73 Å and none at 6.83 Å)", "energy_meV_per_magnetic_atom": -4.0}, {"order": "parallel spins", "energy_meV_per_magnetic_atom": 0}, {"order": "spins opposed in none of the Fe–Fe pairs at 2.49 Å, none at 3.11 Å, none at 6.69 Å, all at 6.73 Å and all at 6.83 Å", "energy_meV_per_magnetic_atom": 1.6}, {"order": "spins opposed in none of the Fe–Fe pairs at 2.49 Å, none at 3.11 Å, none at 6.69 Å, none at 6.73 Å and all at 6.83 Å", "energy_meV_per_magnetic_atom": 3.4}, {"order": "spins opposed in all of the Fe–Fe pairs at 2.49 Å, none at 3.11 Å, all at 6.69 Å, all at 6.73 Å and all at 6.83 Å", "energy_meV_per_magnetic_atom": 130}]}, "structure": {"cell": {"a": 7.327, "b": 3.111, "c": 8.862, "beta": 95.62}, "sites": [["Ti", "2m", 0.3101, 0, 0.1636], ["Ti", "2m", 0.307, 0, 0.5639], ["Fe", "2n", 0.4225, 0.5, 0.3686], ["In", "1b", 0, 0.5, 0], ["In", "2n", 0.0388, 0.5, 0.3376], ["In", "2n", 0.3508, 0.5, 0.8617]], "relaxed_in": "r²SCAN", "starting_structure": "a calculated one from the Open Quantum Materials Database"}, "ground_state": {"method": "r²SCAN", "program": "dft", "energy_above_hull_meV_per_atom": 26}, "notes_on_the_results": {"notes": ["By their coarse meshes of k-points, the list's energies can be several meV off.", "The magnetic order is undecided, since the lowest states are too close to rank with confidence. One of them has a net moment of 1.3 μB per formula unit, and the values are for another. Spins are parallel out to 6.70 Å, and opposed in all of the Fe–Fe pairs at 6.74 Å and in none at 6.82 Å. The spins form (001) layers 2.3 to 6.5 Å apart, two up and two down.", "This is the lowest state found from 24 collinear starts. The list's distances and energies, per Fe, are from rougher runs with fewer k-points, on the structure relaxed from parallel spins. With the two compared states relaxed and with the full k-points, this state lies 3.7 meV per Fe below parallel spins. The list leaves out further states, from +76 up."]}}